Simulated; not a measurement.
{"formula": "K2CeEr2S6", "space_group": "C2/m", "property": "refractive index and optical absorption", "method": {"name": "r²SCAN+rVV10 by independent particles, moved to HSE06's gap, without excitons, local fields, phonons or spin–orbit coupling", "program": "our DFT code", "known_error": "We have no test with 4f electrons held in the core, and in our tests on 54 other crystals with direct gaps over 1.2 eV, it missed the refractive index measured below the gap by 3% on average."}, "notes": ["The 4f electrons of Er are held in the core, so every transition from or to them is missing, and the real crystal can absorb light below these onsets. r²SCAN+rVV10 misplaces the f levels of Ce, so the transitions from or to them are unreliable.", "The onsets share the error of HSE06's gap. In our three tests on gaps that end in an empty f level, HSE06 without spin–orbit coupling lay 0 to 1.1 eV above the measured optical gap.", "The remaining notes are on the crystal's structure and ground state.", "Er is calculated as trivalent, with its 4f electrons held in the core, so their moment and levels are left out. Its PAW file is pslibrary's, regenerated with an added f projector that was set by agreement with VASP.", "r²SCAN leaves the 4f electron of trivalent Ce at the Fermi level, which can make an insulator a metal. A partly filled 4f shell has several states in r²SCAN, and a calculation can end in one that is up to 0.1 eV per atom above the lowest.", "The gap in r²SCAN+rVV10 is typically 20 to 30% too narrow, by our tests."], "caution": "The crystal's structure or ground state is in some doubt; see the notes after the results.", "values": {"refractive_index_at_long_wavelengths": 2.19, "electronic_permittivity": 4.78, "refractive_index_at_589_nm": 2.34, "refractive_index_at_589_nm_by_polarisation": {"perpendicular to the ab plane": 2.13, "along a": 2.44, "along b": 2.44}, "birefringence_at_long_wavelengths": 0.213, "birefringence_at_589_nm": 0.311, "abbe_number": null, "onset_of_direct_absorption_at_1_per_μm_eV": 2.74, "onset_above_band_gap_eV": 0.2, "onset_of_direct_absorption_at_10_per_μm_eV": 2.88, "direct_absorption_at_589_nm_per_μm": 0, "efficiency_of_an_ideal_solar_cell_0.5_μm_thick_by_direct_absorption_percent": 8.2}, "structure": {"cell": {"a": 6.882, "b": 11.943, "c": 7.721, "beta": 107.34}, "sites": [["K", "4g", 0, 0.1675, 0], ["Ce", "2c", 0, 0, 0.5], ["Er", "4h", 0, 0.3338, 0.5], ["S", "4i", 0.2671, 0, 0.3019], ["S", "8j", 0.2324, 0.1681, 0.6979]], "relaxed_in": "r²SCAN+rVV10", "starting_structure": "a calculated one from the Alexandria database"}, "ground_state": {"method": "r²SCAN+rVV10", "program": "our DFT code", "energy_above_hull_meV_per_atom": 40, "magnetic_order_without_the_4f_moments_of_Er": "none"}, "notes_on_the_results": {"notes": ["Every transition is moved up by 1.11 eV, which makes the least direct gap 2.59 eV, as in HSE06. The band gap in HSE06 is 2.54 eV, and without phonons nothing is absorbed between the two.", "The transition across r²SCAN+rVV10's least direct gap, at Γ, is forbidden or nearly so: its Kane energy 2|p|²/m is under 0.01 eV. The first transition at that point whose mean Kane energy is 1 eV or more lies 2.77 eV higher.", "Some polarisation reaches 1 per μm at 2.70 eV, and at 2.86 eV all of them do, a spread of 0.16 eV. The first polarisation lies at 6° from a and the last perpendicular to the ab plane, 86° apart.", "Up to 10 eV, the mean ε₂, smoothed by 0.1 eV, has peaks of 3.0 at 3.4 eV, 2.4 at 4.2 eV, 5.2 at 5.3 eV and 7.4 at 8.3 eV.", "The mean index rises by 0.1913 from 656 to 486 nm, for an Abbe number of 7.0, which doesn't count, since the crystal absorbs at or near those wavelengths.", "Sunlight (AM1.5G) offers 5.7 mA/cm² above the band gap of 2.54 eV, of which a film 500 nm thick on a mirror, with no reflection at its front, absorbs 4.0. With only the radiative loss of a perfect absorber with that gap, a film's efficiency would be 8.2%.", "The remaining notes are on the crystal's structure and ground state.", "Its Ce comes out tetravalent, with no moment, which is doubtful in a compound without N, O, F or Cl: in our tests Ce was trivalent in all 30 such compounds that had a gap and a measured structure, though most of their formulas ask for that. So the real crystal, if it exists, may have moments on Ce, and then a narrower gap or none, whatever the method's usual error."]}, "run_times": {"this_property": ["Our DFT code, HSE06 single point with band energies (11 atoms, 48 k-points, bands at 3 k-points): 1.9 min on 16 vCPUs (Intel Xeon).", "Our DFT code, r²SCAN+rVV10 single point with independent-particle optics (11 atoms, 4×4×4 k-mesh, 121 bands, k·p interpolation between the k-points): 1.8 min on 4 vCPUs (Intel Xeon).", "Our DFT code, r²SCAN+rVV10 single point with independent-particle optics (11 atoms, 4×4×4 k-mesh, 1 k-point for the optics, 40 empty bands): 55 s on 4 vCPUs (Intel Xeon).", "Together these used 40 vCPU-minutes."]}}